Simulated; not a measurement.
{"formula": "Na2YAcS4", "space_group": "P2/m", "property": "band gap", "method": {"name": "HSE06, without phonons or spin–orbit coupling, but for the values that name the coupling", "program": "dft", "known_error": "In our tests on 150 semiconductors to which it gave 1 to 4 eV, HSE06 missed the measured gap by 0.3 eV on average, and was up to about 1 eV too narrow in ionic ones."}, "notes": ["HSE06's band edges were sought on its k-mesh, at points where the ground state's bands lie at or near their edges, and where its own levels pointed to a narrower gap. So a place that symmetry doesn't fix is usually taken from those bands, and is only rough.", "The change that spin–orbit coupling makes to the gap is from HSE06 made self-consistent with it.", "In our tests on 16 gaps under 4 eV, HSE06 with the coupling was 0.2 eV narrower than measured on average, and it can be 1 eV narrower in an ionic crystal.", "Coordinates of k are in the reciprocal axes of the conventional cell."], "values": {"band_gap_eV": 3.35, "gap_type": "indirect", "valence_top_at": "near k = (0, 0.15, 0)", "conduction_bottom_at": "zone-boundary point k = (0.5, 0.5, −0.5)", "least_direct_gap_eV": 3.41, "least_direct_gap_at": "Γ", "band_gap_with_spin_orbit_eV": 3.27, "least_direct_gap_with_spin_orbit_eV": 3.36}, "structure": {"cell": {"a": 7.015, "b": 4.149, "c": 7.222, "beta": 110.05}, "sites": [["Na", "1a", 0, 0, 0], ["Na", "1f", 0, 0.5, 0.5], ["Y", "1e", 0.5, 0.5, 0], ["Ac", "1g", 0.5, 0, 0.5], ["S", "2m", 0.2668, 0, 0.7714], ["S", "2n", 0.2588, 0.5, 0.2331]], "relaxed_in": "r²SCAN+rVV10", "starting_structure": "a calculated one from the Alexandria database"}, "ground_state": {"method": "r²SCAN+rVV10", "program": "dft", "energy_above_hull_meV_per_atom": 32, "band_gap_eV": 2.79, "band_gap_with_spin_orbit_eV": 2.68, "magnetic_order": "none"}, "run_times": {"this_property": ["HSE06 single point with band energies, 2 runs (8 atoms): 13 s (16 k-points, bands at 1 k-point) and 21 s (48 k-points, bands at 6 k-points) on 16 vCPUs (Intel Xeon).", "HSE06+SOC single point with band energies (8 atoms, 16 k-points, bands at 1 k-point): 2.6 min on 32 vCPUs (Intel Xeon).", "Together these used 93 vCPU-minutes."]}}